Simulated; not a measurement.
{"formula": "Sr2Pt2In3", "space_group": "C2/m", "property": "optical response and colour of a metal", "method": {"name": "r²SCAN", "program": "dft", "known_error": "In our tests on 21 metals, its reflectance near 633 nm missed the measured one by 4 percentage points in the median, but by 19 to 28 in copper, TiN and AuAl₂, and in an earlier test by 38 in VN."}, "notes": ["The spectrum is that of independent particles, without local fields or spin–orbit coupling. The free electrons' damping isn't calculated, but taken as 0.1 eV. The transitions between bands are smeared by 0.1 eV, and their lifetimes, which would smooth peaks and dips, are left out.", "A reflectance is a flat surface's at normal incidence, and the colour is that of its mirror reflection in daylight. They and ε are means over polarisations. The film is free-standing and has that mean ε, and the sunlight is AM1.5G. The sphere is far smaller than the wavelength, and a value for a range is a mean over photon energy.", "The lowest plasmon is taken as the first energy at which ε₁ rises through zero with an ε₂ under 2, or under 5 if that zero is sharp. The strongest peak of energy loss can lie far higher. Over 8 eV ε₁ often grazes zero, so the plasmon can be many eV wide, and another zero could have counted. Its energy hasn't been tested against measurement."], "structure": {"cell": {"a": 11.166, "b": 4.464, "c": 7.817, "beta": 116.81}, "sites": [["Sr", "4i", 0.3568, 0, 0.2219], ["Pt", "4i", 0.3665, 0, 0.7942], ["In", "2a", 0, 0, 0], ["In", "4i", 0.1391, 0, 0.4432]], "relaxed_in": "r²SCAN", "starting_structure": "a calculated one from the Alexandria database"}, "values": {"unscreened_plasma_energy_of_free_electrons_eV": 4.02, "least_unscreened_plasma_energy_over_polarisations_eV": 3.07, "polarisation_of_plasmon_and_onset": "in the direction in which the crystal conducts best", "lowest_plasmon_eV": 11.32, "interband_onset_eV": null, "reflectance_percent": {"450 nm": 50, "550 nm": 54, "633 nm": 57, "650 nm": 57}, "permittivity_at_633_nm": {"ε1": -4.7, "ε2": 17}, "interband_ε2": {"0.5 eV": 41, "0.75 eV": 41, "1 eV": 33, "1.25 eV": 26, "1.5 eV": 18, "2 eV": 16, "3 eV": 8.3, "5 eV": 5.1}, "plasmonic_quality_−ε1/ε2_at_633_nm": 0.28, "colour_CIELAB": {"L*": 79, "a*": 0, "b*": 5, "C*": 5}, "sunlight_absorbed_by_an_opaque_piece_percent": 41, "daylight_through_a_10_nm_film_percent": 29, "width_of_hyperbolic_range_eV": 0.0, "absorption_of_a_small_sphere_in_water_um2_per_um3": {"400 to 700 nm": 23, "700 to 1350 nm": 6.2}, "mean_interband_ε2_from_800_to_2500_nm": 32}, "ground_state": {"method": "r²SCAN", "program": "dft", "energy_above_hull_meV_per_atom": 52, "magnetic_order": "none"}, "notes_on_the_results": {"notes": ["The free electrons' plasma energy is 4.02 eV (4.8 along b, 4.0 perpendicular to the ab plane and 3.1 along a). The plasmon is given for light polarised in the direction in which the crystal conducts best. With the transitions between bands, the lowest plasmon lies at 11.32 eV, where that polarisation's ε₁ rises through zero and ε₂, with the free electrons' part, is 0.84.", "For light polarised in the direction in which the crystal conducts best, the ε₂ of the transitions between bands is already over 1 at 0.3 eV, the lowest energy that is looked at, so no onset is given. A clear window, in which it stays under 1 just above the plasmon, is looked for only where the plasmon lies under 5 eV.", "At 633 nm, by axis, ε is −7.8 + 15i along b, −3.9 + 22i nearly perpendicular to the ab plane and −2.4 + 14i at 4° from a. Depending on the polarisation, the reflectance runs from 50 to 62%, a contrast of 11 points by the unrounded values.", "The absorption of a small sphere of it in water has no strong, clear peak between 0.5 and 5 eV, but rises to 87 μm² per μm³ by 5 eV. The sphere's plasmon needs ε₁ near −3.5 and a small ε₂.", "From 2.70 eV to 6.60 eV, ε₁ is negative for one polarisation and positive for another, and that is the widest of several such stretches. But to count as hyperbolic it has to be larger in size than ε₂ in both, and no such range is 0.05 eV wide. Within that stretch it comes nearest at 3.84 eV, where ε is −5.4 + 6.9i at 57° from c and 2.0 + 6.9i at 30° from a."]}, "run_times": {"this_property": ["r²SCAN single point with independent-particle optics (7 atoms, 360 k-points, 180-point k-mesh for the optics, 118 bands, k·p interpolation between the k-points): 2.2 min on 4 vCPUs (AMD EPYC)."]}}